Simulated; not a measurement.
{"formula": "LiScBr4", "space_group": "P2/m", "property": "orbital make-up of the electronic states", "method": {"name": "r²SCAN+rVV10, with Löwdin's projections of the states", "program": "our DFT code", "known_error": "In our tests on 61 crystals, our DFT code and VASP agreed within 0.05 eV on a centre and 1 point on a share nine times in ten, but another choice of orbitals often changes a share by 10 to 60% of itself, and typically moves a centre by 0.1 eV, or by 0.3 for an early metal's d and 0.7 for a metal's p."}, "notes": ["Our DFT code projects the states on free atoms' orbitals, made orthogonal by Löwdin's method, and our own script averages over energy, so counts and shares are approximate.", "A shell's centre is the mean energy of the middle 80% of its filled states, over all its element's atoms, and its marks are the means around their 10% and 90% points. Its count includes its share of the bonds, so a formally empty shell has one too.", "Energies are from the valence-band top, and states are counted down to −17 eV. A shell may have gaps between its marks, so its centre is a mean and needn't be a level. Weight in a distant band can pull a mark far out, and the centre too.", "The shares of the highest filled and the lowest empty state are means over any states that are degenerate with them. Those within 0.3 eV can differ, since a flatter band nearby can outweigh that state.", "The rest of the states lies in shells that aren't named, such as most elements' outer s, or in no orbital, as between the atoms. Most metals' empty p shells aren't projected on, so their neighbours' counts and shares take in part of that weight.", "The d shell of Sc is wide enough to take in part of the neighbours' states, so its weight in the filled states can be too high.", "These states are calculated without spin–orbit coupling, which would split Br 4p.", "The remaining notes are on the crystal's structure and ground state.", "The gap of a halide in r²SCAN+rVV10 is typically 25 to 35% too narrow, by our tests."], "structure": {"cell": {"a": 6.649, "b": 3.854, "c": 6.211, "beta": 90.72}, "sites": [["Li", "1a", 0, 0, 0], ["Sc", "1e", 0.5, 0.5, 0], ["Br", "2m", 0.3379, 0, 0.7522], ["Br", "2n", 0.1794, 0.5, 0.2357]], "relaxed_in": "r²SCAN+rVV10", "starting_structure": "a calculated one from the Alexandria database"}, "values": {"filled_shells": {"Sc 3d": {"electrons_per_atom": 1.5, "centre_eV": null, "lower_mark_eV": null, "upper_mark_eV": -1.0}, "Br 4p": {"electrons_per_atom": 5.5, "centre_eV": -1.64, "lower_mark_eV": -3.0, "upper_mark_eV": -0.4}}, "shares_within_0.3_eV_of_the_valence_band_top_percent": {"Br 4p": 98, "Sc 3d": 1, "the rest": 1}, "shares_within_0.3_eV_of_the_conduction_band_bottom_percent": {"Sc 3d": 89, "Br 4p": 7, "the rest": 4}, "shares_of_the_highest_filled_state_percent": {"Br 4p": 100}, "shares_of_the_lowest_empty_state_percent": {"Sc 3d": 90, "Br 4p": 5, "the rest": 4}}, "ground_state": {"method": "r²SCAN+rVV10", "program": "our DFT code", "energy_above_hull_meV_per_atom": 12, "magnetic_order": "none"}, "notes_on_the_results": {"notes": ["Part of Sc 3d lies far down, among the s bands, which pull its lower mark down to −9.0 eV, and can pull its centre too, which comes out at −2.31 eV, so neither is given as a value."]}, "run_times": {"this_property": ["Our DFT code, r²SCAN+rVV10 single point with density of states (6 atoms, 112 k-points, 1,215-point k-mesh for the density of states): 11 s on 16 vCPUs (AMD EPYC)."]}}